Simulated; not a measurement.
{"formula": "SrAu3Zn2", "space_group": "P6/mmm", "property": "optical response and colour of a metal", "method": {"name": "r²SCAN", "program": "dft", "known_error": "In our tests on 21 metals, its reflectance near 633 nm missed the measured one by 4 percentage points in the median, but by 19 to 28 in copper, TiN and AuAl₂, and in an earlier test by 38 in VN."}, "notes": ["The spectrum is that of independent particles, without local fields or spin–orbit coupling. The free electrons' damping isn't calculated, but taken as 0.1 eV. The transitions between bands are smeared by 0.1 eV, and their lifetimes, which would smooth peaks and dips, are left out.", "A reflectance is a flat surface's at normal incidence, and the colour is that of its mirror reflection in daylight. They and ε are means over polarisations. The film is free-standing and has that mean ε, and the sunlight is AM1.5G. The sphere is far smaller than the wavelength, and a value for a range is a mean over photon energy. The dip is the lowest clear local minimum from 390 to 750 nm, and its place is only rough.", "r²SCAN puts the filled d bands of Au too high, so any transitions from them begin too low, in a true metal by some tenths of an eV.", "The lowest plasmon is taken as the first energy at which ε₁ rises through zero with an ε₂ under 2, or under 5 if that zero is sharp."], "structure": {"cell": {"a": 5.868, "c": 4.055}, "sites": [["Sr", "1a", 0, 0, 0], ["Au", "3g", 0.5, 0, 0.5], ["Zn", "2c", "1/3", "2/3", 0]], "relaxed_in": "r²SCAN", "starting_structure": "a calculated one from the Alexandria database"}, "values": {"unscreened_plasma_energy_of_free_electrons_eV": 6.85, "least_unscreened_plasma_energy_over_polarisations_eV": 5.44, "polarisation_of_plasmon_and_onset": "along c", "lowest_plasmon_eV": null, "interband_onset_eV": null, "reflectance_percent": {"450 nm": 47, "550 nm": 84, "633 nm": 83, "650 nm": 83}, "permittivity_at_633_nm": {"ε1": -16, "ε2": 7.0}, "dip_in_reflectance": {"wavelength_nm": 430, "reflectance_percent": 43}, "interband_ε2": {"0.5 eV": 36, "0.75 eV": 64, "1 eV": 40, "1.25 eV": 19, "1.5 eV": 10, "2 eV": 6.0, "3 eV": 5.6, "5 eV": 4.6}, "plasmonic_quality_−ε1/ε2_at_633_nm": 2.3, "colour_CIELAB": {"L*": 93, "a*": -9, "b*": 24, "C*": 25}, "sunlight_absorbed_by_an_opaque_piece_percent": 21, "daylight_through_a_10_nm_film_percent": 50, "width_of_hyperbolic_range_eV": 0.0, "absorption_of_a_small_sphere_in_water_um2_per_um3": {"400 to 700 nm": 35, "700 to 1350 nm": 2.0}, "mean_interband_ε2_from_800_to_2500_nm": 36}, "ground_state": {"method": "r²SCAN", "program": "dft", "energy_above_hull_meV_per_atom": 54, "magnetic_order": "none"}, "notes_on_the_results": {"notes": ["The free electrons' plasma energy is 6.85 eV (5.4 across c and 9.0 along c). The plasmon is given for light polarised along c, where the crystal conducts best. That polarisation's ε₁ first rises through zero at 5.34 eV, but with an ε₂ of 3.5 that is too damped to count as a plasmon. With such a loss a zero counts only if its width is under a fifth of its energy, and this one's width is 4.56 eV. That polarisation has no plasmon up to 23 eV.", "Up to 8 eV, the mean ε₂ of the transitions between bands has local peaks of 67 at 0.7 eV, 5.5 at 3.0 eV and 5.7 at 4.2 eV. For light polarised along c, the ε₂ of the transitions between bands is already over 1 at 0.3 eV, the lowest energy that is looked at, so no onset is given. But it falls under 1 higher up. Counting only energies below 5 eV, it stays there longest from 2.19 eV, and that stretch ends at 2.63 eV.", "At 633 nm, by axis, ε is −14 + 9.3i across c and −19 + 2.3i along c. Depending on the polarisation, it reflects 77% across c and 95% along c, a contrast of 18 points.", "Between 0.5 and 5 eV, a small sphere of it in water absorbs with its most prominent peak at 2.64 eV, where its cross-section for each volume is 75 μm² per μm³ and ε is −3.1 + 3.0i for the polarisation that absorbs most. The sphere's plasmon needs ε₁ near −3.5 and a small ε₂.", "From 3.65 eV to 4.18 eV, ε₁ is negative for one polarisation and positive for another, and that is the widest of several such stretches. But to count as hyperbolic it has to be larger in size than ε₂ in both, and no such range is 0.05 eV wide. Within that stretch it comes nearest at 3.88 eV, where ε is 1.1 + 5.4i across c and −1.6 + 3.0i along c.", "The remaining notes are on the crystal's structure and ground state.", "Another structure of this formula, one from Alexandria in space group Cmcm, lies 46 meV per atom below the crystal.", "Spin–orbit coupling takes the ground state's density of states at the Fermi level from 0.33 to 0.40 per eV per atom."]}, "run_times": {"this_property": ["r²SCAN single point with independent-particle optics (6 atoms, 704 k-points, 88 bands, k·p interpolation between the k-points): 82 s on 4 vCPUs (Intel Xeon)."]}}